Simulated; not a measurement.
{"formula": "Nb5Ga3", "space_group": "I4/mcm", "property": "relaxed structure and ground state", "method": {"name": "HSEsol", "program": "dft", "in_general": "The crystal is relaxed with density functional theory in a plane-wave PAW code, using HSEsol, a hybrid of PBEsol with a quarter of exact exchange at short range, with spin. DFT starts from a learned potential's guess (PET-MAD or PET-OMat) where that lies near the starting structure, and from the starting structure too where the guess goes far. A few collinear magnetic orders are tried wherever a moment survives, and the relaxation keeps the starting symmetry unless such an order lowers it. All this is at 0 K, for perfectly ordered crystals, without zero-point energy, spin–orbit coupling, a Hubbard U or long-range dispersion forces. Here r²SCAN relaxes each crystal first and searches its magnetic orders. HSEsol then relaxes it again on a coarser k-mesh, and its energy is corrected to the usual mesh by the change that r²SCAN shows between the two. In HSE06, where we tested it, that leaves an error of about 2 meV per atom in an insulator, and up to 20 in a metal. Where both functionals give a crystal no moments and a gap of over 0.15 eV, and r²SCAN shows that the coarser mesh displaces its structure, that is corrected in the same way.", "caveats": ["HSEsol keeps HSE06's screening length, which HSE06's authors chose partly by its agreement with 13 solids' measured band gaps."]}, "notes": ["HSEsol began from r²SCAN's result, and ran on a coarser k-mesh. Its energy is corrected to the usual mesh by the change that r²SCAN shows between the two, which in a metal leaves it uncertain by 5 to 20 meV per atom."], "structure": {"cell": {"a": 10.226, "c": 5.006}, "sites": [["Nb", "4b", 0, 0.5, 0.25], ["Nb", "16k", 0.0754, 0.2207, 0], ["Ga", "4a", 0, 0, 0.25], ["Ga", "8h", 0.1655, 0.6655, 0]], "relaxed_in": "HSEsol", "starting_structure": "a calculated one from the Alexandria database", "before_relaxation": {"space_group": "I4/mcm", "cell": {"a": 10.311, "c": 5.068}, "sites": [["Nb", "4b", 0, 0.5, 0.25], ["Nb", "16k", 0.0754, 0.2207, 0], ["Ga", "4a", 0, 0, 0.25], ["Ga", "8h", 0.1652, 0.6652, 0]]}}, "values": {"volume_Å3_per_atom": 16.36, "density_g_per_cm3": 8.55, "formation_energy_eV_per_atom": -0.462, "band_gap_eV": 0.0, "magnetic_order": "none"}, "notes_on_the_results": {"notes": ["Relaxed Nb₅Ga₃: space group I4/mcm, 16 atoms in the primitive cell, 16.36 Å³ per atom, 8.55 g/cm³", "Neighbours: Nb1 has 10 Nb (2 at 2.50 and 8 at 3.21 Å) and 4 Ga at 2.70 Å. Nb2 has 6 Ga at 2.69 to 2.91 Å and 9 Nb at 2.94 to 3.37 Å. Ga1 has 2 Ga at 2.50 Å and 8 Nb at 2.69 Å. Ga2 has 10 Nb at 2.70 to 2.91 Å.", "Formation energy: −0.462 eV per atom, from bcc Nb (space group Im-3m) and α-Ga (space group Cmce).", "Magnetism: no moments. No lower state with moments came from a search in r²SCAN, or from a start with high spins in HSEsol.", "r²SCAN had relaxed the crystal to 16.81 Å³ per atom.", "Band gap (HSEsol): none, so it is a metal."]}, "run_times": {"this_calculation": ["The learned potential PET-MAD, first guess at the structure, which DFT may not use (16 atoms): 9 s on 4 vCPUs (Intel Xeon).", "r²SCAN single point, 8 runs (16 atoms): from 6 s (45 k-points) to 20 s (160 k-points, spin-polarised, light settings) on 4 vCPUs (AMD EPYC), summing to 2.0 min.", "r²SCAN single point, 5 runs (spin-polarised, light settings): from 10 s to 19 s (both of those: 16 atoms, 160 k-points) on 16 vCPUs (AMD EPYC), summing to 76 s.", "r²SCAN relaxation (16 atoms, 160 k-points, 5 steps): 42 s on 16 vCPUs (Intel Xeon).", "HSEsol single point, 3 runs (16 atoms, 45 k-points): from 75 s to 6.6 min (spin-polarised) on 16 vCPUs, summing to 12 min.", "HSEsol relaxation (16 atoms, 45 k-points, 6 steps): 4.1 min on 16 vCPUs (AMD EPYC).", "Together these used 4.9 vCPU-hours."]}}